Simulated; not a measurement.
{"formula": "CsNpVCl6", "space_group": "P312", "property": "magnetic ordering temperature, exchange couplings and magnons", "method": {"name": "r²SCAN+U (U = 1 eV on Np and 1 eV on V) fit to collinear orders' energies, with a classical Monte Carlo", "program": "The DFT code and UppASD 6.0.2", "known_error": "On oxides and fluorides with a U it was mostly too low, and came within a quarter of the measured ordering temperature for 7 of 9 in our first test but only 1 of 11 in a second, where it gave 0.1 to 2 times the measured one, and it was far too high for a ferromagnetic iodide."}, "notes": ["These values belong to the calculated collinear order, which may well not be the real one, and another order would have others.", "The couplings are from the energies of collinear orders, with the relaxed crystal held. 13 runs were made, in cells of up to 18 atoms. The k-meshes have 18 to 48 points.", "The Curie–Weiss temperature is much rougher than an ordering temperature, and can have the wrong sign where couplings compete.", "With a U the couplings and magnons may still be too strong. Classical spins order too low, which can hide that in the temperature.", "The remaining notes are on the crystal's structure and ground state.", "The ground state's moments on neptunium are the spins alone, without the orbital moments that spin–orbit coupling brings. The real moments on neptunium, and their order, may be quite different, or they may vanish.", "In our tests on five chlorides and bromides, the gap in r²SCAN with a U was up to 1.5 eV too narrow.", "r²SCAN+U can choose the wrong magnetic order, or give one to a crystal that really has none."], "caution": "Some of these results are doubtful; see the notes after them.", "structure": {"cell": {"a": 6.802, "c": 7.907}, "sites": [["Cs", "1a", 0, 0, 0], ["Np", "1d", "1/3", "2/3", 0.5], ["V", "1f", "2/3", "1/3", 0.5], ["Cl", "6l", 0.3791, 0.0267, 0.3092]], "relaxed_in": "r²SCAN+U (U = 1 eV on Np and 1 eV on V)", "starting_structure": "a calculated one from the Alexandria database"}, "values": {"curie_temperature_K": null}, "ground_state": {"method": "r²SCAN+U", "program": "dft", "energy_above_hull_meV_per_atom": 68, "magnetic_order": "ferromagnetic", "kind_of_order_is_decided_in_this_method": false}, "notes_on_the_results": {"notes": ["Because of the f moments of Np, none of the figures below is given as a value.", "They are fitted to E = −Σ J e·e over pairs of unit vectors, so a positive J favours parallel spins. There are 6 couplings, out to 7.9 Å, which take in those of longer bonds. Of the couplings, 3 are too small to tell from none, and taken as none. The fit misses the energies by 0.01 meV per spin, where those energies span 25 meV per spin. The spins are Np 4.0 and V 3.0 μB, by the orders' net moments. Spin–orbit coupling is left out, and the functional describes the f moments of Np badly, so what follows may be far from the truth. One of the orders lies 22 meV per spin below the calculated order.", "The chief couplings in meV, each with the first atom's number of such neighbours: Np–V −4.96 (3 at 3.93 Å), +5.98 (3 at 7.85 Å); V–V −6.14 (6 at 6.80 Å).", "All of one atom's couplings add up to: Np +3.04, V −33.8 meV.", "Cooled in UppASD, the model ends in a spiral or canted state, 22 meV per spin below this order. In that state the Np–V pairs at 3.93 Å that are parallel in this order have a mean cosine of −0.33, and the V–V pairs at 6.80 Å that are parallel in this order have a mean cosine of −0.33.", "In a classical Monte Carlo (UppASD) the cooled state orders at 49 K, against 115 K in mean field. That state isn't the collinear order that was calculated. In one direction its order has next to no stiffness, since its layers or chains are hardly coupled or since couplings cancel, and a lone layer or chain of such spins never quite orders. So the Monte Carlo's figure is only an estimate: the temperature at which the order spreads across the finite sample that was simulated, or across one of its layers. Whether and where the real crystal orders would depend on its anisotropy and on quantum fluctuations, which are left out. The Curie–Weiss temperature is −40 K for these classical spins.", "With the same couplings, quantum spins that all had one S would have mean-field and Curie–Weiss temperatures (S + 1)/S times as large as these classical ones. But the model's moments differ in size, and if the real spins do too, no such factor holds.", "The remaining notes are on the crystal's structure and ground state.", "The magnetic order is undecided, since the lowest states are too close to rank with confidence."]}, "run_times": {"this_property": ["r²SCAN+U single point, 4 runs (18 atoms, 24 k-points, spin-polarised): 48 s to 3.1 min each on 16 vCPUs (Intel Xeon), summing to 6.5 min.", "r²SCAN+U single point, 9 runs (spin-polarised): from 39 s (9 atoms, 48 k-points) to 17 min (18 atoms, 18 k-points) on 4 vCPUs (Intel Xeon), summing to 41 min.", "UppASD, classical Heisenberg Monte Carlo temperature scan with the model's ground state (2 spins and 9 couplings per cell, supercells of some thousands of spins): 29 s on 16 vCPUs (Intel Xeon).", "Together these used 4.6 vCPU-hours."]}}